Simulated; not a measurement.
{"formula": "RaEuF5", "space_group": "C2/c", "property": "Bader charges", "method": {"name": "r²SCAN, with Bader's analysis of the density", "program": "our DFT code", "known_error": "In our tests on over 100 crystals, our DFT code's and VASP's mean charges of an element differed by 0.01 e in the median, and by about 0.3 e at most, in perchlorates, where our DFT code's match a calculation with all the electrons."}, "notes": ["A Bader charge is not an oxidation state: in a salt it's usually smaller, and in an alloy it also counts how the atoms share the space.", "Our own script averages the atoms' charges, and gives any maximum of the density on a bond between two like atoms of a non-metal or metalloid to those atoms.", "The values leave out spin–orbit coupling.", "The remaining notes are on the crystal's structure and ground state.", "Nearly all the compounds of Ra from which the hull is built are copies of like elements' compounds, so a missing competing phase is likelier than usual.", "r²SCAN puts Eu's filled 4f levels too high, which narrows the gap of a compound of divalent Eu or closes it, and its volume can be 5% too small. It also binds trivalent Eu too weakly, by about 0.6 eV for each Eu atom beyond its usual error, in our test against measurement.", "Beside the open 4f shell of trivalent Ce, Eu or Yb, the gap in r²SCAN usually opens at the 4f levels, and was 4 to 8 times too narrow in our tests on five oxides.", "With spin–orbit coupling a gap in r²SCAN is usually too narrow, so it needn't be nearer the real one than the gap without.", "r²SCAN can choose the wrong magnetic order, or give one to a crystal that really has none."], "caution": "The crystal's structure or ground state is in some doubt; see the notes after the results.", "structure": {"cell": {"a": 4.531, "b": 16.647, "c": 6.057, "beta": 92.57}, "sites": [["Ra", "4e", 0, 0.1726, 0.25], ["Eu", "4e", 0, 0.4271, 0.25], ["F", "4e", 0, 0.885, 0.25], ["F", "8f", 0.0142, 0.3167, 0.0147], ["F", "8f", 0.2213, 0.4644, 0.5933]], "relaxed_in": "r²SCAN", "starting_structure": "a guess, made by putting other elements into another crystal's structure, with its cell estimated from like compounds, by learned potentials and a fit to DFT's volumes"}, "values": {"mean_charges_e": {"Ra": 1.78, "Eu": 2.32, "F": -0.82}, "mean_basin_volumes_Å3": {"Ra": 26.9, "Eu": 14.2, "F": 14.6}}, "ground_state": {"method": "r²SCAN", "program": "our DFT code", "energy_above_hull_meV_per_atom": 0, "magnetic_order": "antiferromagnetic", "kind_of_order_is_decided_in_this_method": false}, "notes_on_the_results": {"notes": ["The remaining notes are on the crystal's structure and ground state.", "Its Eu has a moment of about 6 μB, which marks it as trivalent, or nearly so. The real trivalent ion has no moment in its ground state, since its orbital moment, which is left out here, cancels its spin. r²SCAN also puts its one empty majority-spin 4f level at or just above the Fermi level, which closes any real gap or makes it far too narrow.", "The magnetic order is undecided, since the lowest states are too close to rank with confidence.", "The gap depends on the order: in r²SCAN and on the same k-points, another state, with a net moment of 6.0 μB per formula unit, has a gap that is 0.07 eV narrower."]}, "run_times": {"this_property": ["Our DFT code, r²SCAN single point with Bader charges (14 atoms, 162 k-points, spin-polarised): 53 s on 16 vCPUs (AMD EPYC)."]}}